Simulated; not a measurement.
{"formula": "Cs4Ga2S5", "space_group": "P-1", "property": "electric field gradients and quadrupole couplings", "method": {"name": "r²SCAN+rVV10", "program": "dft", "known_error": "In our tests on 74 crystals, 83 quadrupole couplings of various elements lay typically 10% from the measured ones, and within 25% four times in five, though small ones can be far off."}, "notes": ["The gradients are for atoms at rest. Vzz is the tensor's principal value of largest size. A coupling is the size of eQVzz/h, for the isotope's tabulated quadrupole moment Q (Stone, IAEA, INDC(NDS)-0833, 2021). A site's number counts its element's sites in the structure's order.", "The remaining notes are on the crystal's structure and ground state.", "The gap in r²SCAN+rVV10 is typically 20 to 30% too narrow, by our tests."], "caution": "Some of these results are doubtful; see the notes after them.", "structure": {"cell": {"a": 7.558, "b": 9.06, "c": 10.751, "alpha": 76.5, "beta": 86.84, "gamma": 80.36}, "sites": [["Cs", "2i", 0.0472, 0.1104, 0.2481], ["Cs", "2i", 0.213, 0.576, 0.3704], ["Cs", "2i", 0.4211, 0.8221, 0.592], ["Cs", "2i", 0.4116, 0.7914, 0.995], ["Ga", "2i", 0.0945, 0.4126, 0.9019], ["Ga", "2i", 0.2732, 0.2204, 0.7099], ["S", "2i", 0.0968, 0.1637, 0.8982], ["S", "2i", 0.1458, 0.1921, 0.5361], ["S", "2i", 0.1948, 0.4561, 0.0862], ["S", "2i", 0.2617, 0.4827, 0.7218], ["S", "2i", 0.4488, 0.9096, 0.2638]], "relaxed_in": "r²SCAN+rVV10", "starting_structure": "a guess, made by putting other elements into another crystal's structure, and relaxing or resizing it with learned potentials"}, "values": {"sites": {"Cs1": {"Vzz_1e21_V_per_m2": 8.41, "asymmetry": 0.52, "isotope": "133Cs", "quadrupole_coupling_size_MHz": 0.697, "highest_NQR_line_MHz": 0.145}, "Cs2": {"Vzz_1e21_V_per_m2": 6.38, "asymmetry": 0.42, "isotope": "133Cs", "quadrupole_coupling_size_MHz": 0.529, "highest_NQR_line_MHz": 0.111}, "Cs3": {"Vzz_1e21_V_per_m2": -3.46, "asymmetry": 0.19, "isotope": "133Cs", "quadrupole_coupling_size_MHz": 0.287, "highest_NQR_line_MHz": 0.061}, "Cs4": {"Vzz_1e21_V_per_m2": 5.72, "asymmetry": 0.44, "isotope": "133Cs", "quadrupole_coupling_size_MHz": 0.474, "highest_NQR_line_MHz": 0.1}, "Ga1": {"Vzz_1e21_V_per_m2": 2.8, "asymmetry": 0.63, "Vzz_axis": "at 82° to its shortest bond (to S)", "isotope": "69Ga", "quadrupole_coupling_size_MHz": 11.6, "highest_NQR_line_MHz": 6.16}, "Ga2": {"Vzz_1e21_V_per_m2": 7.19, "asymmetry": 0.85, "Vzz_axis": "at 86° to its shortest bond (to S)", "isotope": "69Ga", "quadrupole_coupling_size_MHz": 29.7, "highest_NQR_line_MHz": 16.6}, "S1": {"Vzz_1e21_V_per_m2": -8.62, "asymmetry": 0.71, "isotope": "33S", "quadrupole_coupling_size_MHz": 14.5, "highest_NQR_line_MHz": 7.82}, "S2": {"Vzz_1e21_V_per_m2": 10.8, "asymmetry": 0.19, "isotope": "33S", "quadrupole_coupling_size_MHz": 18.1, "highest_NQR_line_MHz": 9.11}, "S3": {"Vzz_1e21_V_per_m2": -9.8, "asymmetry": 0.46, "isotope": "33S", "quadrupole_coupling_size_MHz": 16.4, "highest_NQR_line_MHz": 8.5}, "S4": {"Vzz_1e21_V_per_m2": -8.91, "asymmetry": 0.77, "isotope": "33S", "quadrupole_coupling_size_MHz": 15.0, "highest_NQR_line_MHz": 8.18}, "S5": {"Vzz_1e21_V_per_m2": 9.8, "asymmetry": 0.3, "isotope": "33S", "quadrupole_coupling_size_MHz": 16.5, "highest_NQR_line_MHz": 8.35}}}, "ground_state": {"method": "r²SCAN+rVV10", "program": "dft", "energy_above_hull_meV_per_atom": 0, "magnetic_order": "none"}, "notes_on_the_results": {"notes": ["By Löwdin's projections, Ga1's p orbital along the axis of Vzz holds 0.57 electrons, and the two across it 0.57 each on average; Ga2's p orbital along the axis of Vzz holds 0.55 electrons, and the two across it 0.59 each on average. These counts move charge from anions to cations, so they compare only between sites with like neighbours, and to about 0.03 electron. In our tests an imbalance of under 0.2 electron followed the gradient poorly.", "Where the asymmetry is near 1, Vzz's sign and axis say little."]}, "run_times": {"this_property": ["r²SCAN+rVV10 single point with electric field gradients (22 atoms, 60 k-points): 27 s on 16 vCPUs (Intel Xeon).", "r²SCAN+rVV10 single point (22 atoms, 60 k-points): 25 s on 16 vCPUs (AMD EPYC).", "Together these used 14 vCPU-minutes."]}}